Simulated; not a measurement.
{"formula": "Ag4CdSi2S7", "space_group": "Cc", "property": "point defect", "of": {"defect": "interstitial H"}, "method": {"name": "r²SCAN supercell at one k-point, searched from several starting structures in PBEsol, corrected for its size, and set against HSE06's band edges", "program": "VASP 6.6.1, with our DFT code for the band edges and the permittivity, and pydefect 0.10.1 for the correction", "known_error": "Hydrogen's levels were 0.07 eV from measured ones on average in eight semiconductors; formation energies were 0.5 eV off for Schottky and Frenkel pairs, nearly all in halides, and a like calculation of neutral oxygen vacancies was 0.8 eV off."}, "notes": ["Charges from +1 to −1 were calculated, in a supercell of 84 atoms whose images lie 10.6 Å apart. There, at one mean-value k-point, away from Γ, VASP relaxed twelve defect structures with PBEsol, and then, with r²SCAN, the best at each charge that the defect held. A relaxation stops, often at its first step in the second functional, once it is predicted to gain under 4 meV more in the first or 8 meV in the second, and that gain is counted. One that runs out of steps may have up to 50 meV left. The size correction (after Kumagai and Oba) uses a static permittivity of 9.4 to 9.5 by axis.", "H₂ is taken as no richer than at 1000 K and 1 bar, and all else is at 0 K. Steam and hydrogen's other gaseous compounds are counted only as solids at 0 K, so in a crystal that hydrogen reduces easily the true formation energy is higher.", "Only its likeliest places were calculated, so a lower one may have been missed. Only the nearest neighbours are listed, so longer bonds may be left out.", "The remaining notes are on the crystal's structure and ground state.", "r²SCAN puts Cu's and Ag's filled d levels too high, so such a compound's gap is typically 0.6 to 1.1 eV too narrow, and can close."], "caution": "Some of these results are doubtful; see the notes after them.", "structure": {"cell": {"a": 17.219, "b": 6.712, "c": 10.566, "beta": 93.35}, "sites": [["Ag", "4a", 0, 0.1034, 0], ["Ag", "4a", 0.0675, 0.2875, 0.3618], ["Ag", "4a", 0.219, 0.3033, 0.077], ["Ag", "4a", 0.2705, 0.1688, 0.46], ["Cd", "4a", 0.426, 0.1659, 0.1719], ["Si", "4a", 0.1362, 0.1856, 0.7157], ["Si", "4a", 0.3457, 0.3276, 0.7883], ["S", "4a", 0.0475, 0.3237, 0.8185], ["S", "4a", 0.1088, 0.1121, 0.1717], ["S", "4a", 0.1591, 0.3472, 0.5535], ["S", "4a", 0.2416, 0.1769, 0.8528], ["S", "4a", 0.3173, 0.3661, 0.2633], ["S", "4a", 0.3861, 0.1952, 0.6218], ["S", "4a", 0.4312, 0.2795, 0.9381]], "relaxed_in": "r²SCAN", "starting_structure": "a guess, made by putting other elements into another crystal's structure, and relaxing or resizing it with learned potentials"}, "values": {"host_band_gap_eV": 2.38, "stable_charges": [1, -1], "transition_levels": [{"charges": "+1/-1", "above_valence_band_eV": 1.31, "below_conduction_band_eV": 1.07}], "formation_energy_with_fermi_level_at_valence_band_top_eV": {"+1": 0.3, "-1": 2.92}, "formation_energy_with_fermi_level_in_mid_gap_eV": 1.49, "growth_for_these_energies": {"favours_the_defect": "most", "chemical_potentials_from_elements_at_0_K_eV": {"H": -0.71}, "in_equilibrium_with": ["H₂ gas at 1000 K and 1 bar"]}}, "ground_state": {"method": "r²SCAN", "program": "our DFT code", "energy_above_hull_meV_per_atom": 5, "magnetic_order": "none"}, "notes_on_the_results": {"notes": ["Aligned by the mean electrostatic potential, HSE06's valence-band top lies 0.50 eV below r²SCAN's, and its conduction-band bottom 0.19 eV above r²SCAN's, whose gap is 1.69 eV with the supercell's settings. Unless it is said below, a deep level stays put while those edges move, so its depth changes by that edge's shift.", "The level (+1/−1) takes more than one electron at once (negative U), and there the charge 0 lies 1.02 eV higher with its electron self-trapped (and its self-interaction taken out).", "At a charge of +1, it has 1 S at 1.37 Å. At a charge of −1, it has 1 Si at 1.45 Å, and one Si atom has moved 1.0 Å towards it.", "These further numbers aren't settled. The distortion that traps the electron costs 0.99 eV, so that its light would peak at 1.34 eV.", "With the Fermi level at the valence-band top, the formation energy is 2.63 eV at a charge of 0. By these runs that charge is never stable."]}, "run_times": {"this_property": ["Our DFT code, r²SCAN single point (28 atoms, 24 k-points): 44 s on 4 vCPUs (AMD EPYC).", "Our DFT code, HSE06 single point with band energies (28 atoms, 30 k-points, bands at 2 k-points): 7.4 min on 32 vCPUs (AMD EPYC).", "Our DFT code, r²SCAN single point with band energies (28 atoms, 36 k-points, bands at 4 k-points): 16 s on 16 vCPUs (AMD EPYC).", "Our DFT code, r²SCAN DFPT Γ-point phonons, permittivity and Born charges with their ground state (28 atoms, 24 k-points, further k-points of its own for the field's response): 5.5 min on 16 vCPUs (AMD EPYC).", "pydefect, finite-size charge corrections, 15 runs: 2 to 4 s each on 4 vCPUs, summing to 32 s.", "Its runs, timed or not, include those on the perfect crystal, and any on an element, but not those behind its hull of competing phases."]}}